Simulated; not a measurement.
{"film": "amorphous Ga₂O₃", "defect": "an oxygen vacancy", "series": "Oxygen vacancies in amorphous Ga₂O₃, from site to site", "method": "Plane-wave PAW DFT in our DFT code, at the one k-point (¼, ¼, ¼) and at the film's own fixed lattice. r²SCAN found the structures, with the middle of a smooth cutoff at 330 eV in the searches and then at 540 eV. HSE06, DD-PBE0 and HISS are single points at those structures, at 510 eV. DD-PBE0 has 1/ε∞ = 0.307 of exact exchange, by the film's calculated ε∞, and HISS is a double range-separated hybrid. An even number of electrons was relaxed without spin, and then tested for a lower magnetic state in r²SCAN, but in the hybrids only at saddles with a narrow gap. \"HSE06, relaxed\" is no single point, but has each structure converged again in HSE06. At each charge DFT relaxed starting structures about the site, and for a full shell that stayed there a learned potential proposed more. The lowest form at the site was taken, which needn't be the lowest in the cell. Where hops were searched, it then settled, step by step, into any lower minimum that it reaches with its electrons kept, either over less than 0.2 eV or, if that minimum is no hop away, by a way no higher than its lowest hop. Values are for the settled form unless they say otherwise. A vacancy lies at that O site of the perfect film which is left over when all O are matched to those by the least movement, so it can move while trapped electrons stay on some of the same metals. An ionised one often settles at another site, and its main level then includes that move. Annealing, which wasn't done, would let an ionised one find lower sites and the glass close up further about it, and so raise its levels. A formation energy has the Fermi level at the conduction edge, counts O from ½O₂ and H from ½H₂ at rest, and has Kumagai and Oba's correction for a charge's images. A level (q/q′) is the Fermi level at which those charges tie. Levels are counted from the same method's conduction edge in the perfect cell, with its atoms at rest, so a negative one is in the gap and a positive one in the band. That edge is at Γ, from a 2×2×2 mesh. Electrons that spread over more than a quarter of the atoms are the band's, and give no value. Atoms' shares and charges, lengths and harmonic wavenumbers are r²SCAN's. A free energy adds the ideal gas and three modes for each atom that comes or goes, and no other change in the film's vibrations or edges. To see whether the glass itself had relaxed, each full shell's form was undone, with any missing O put back in the best of up to 25 holes. A form one hop away wasn't, and may include such a gain. It's the end of one of the lowest few hops, and others may end lower. In, Ga and Zn count as bonded to O within 2.65, 2.35 and 2.5 Å, and to H within 2.45, 2.2 and 2.25. A bond to O is broken or made if it passes that by 0.15 Å on both sides. Coordinates are in Å from the O, the vacant site, the H or the middle of two H.", "film's_making": "The film is modelled by 8 cubic, periodic and stoichiometric cells of 180 atoms, with no surface and no hydrogen of their own. A learned potential cooled each from a melt, at 10 K/ps from 1,900 to 700 K, at no pressure. r²SCAN relaxed the cells to zero pressure, though a cube keeps a shear stress of about 1 GPa, and aged them: it put a vacancy (neutral, and +2) or a proton at each O, or a hydride beside each metal atom, relaxed, undid that and relaxed again, and kept any form that was over 0.04 eV lower with no O–O or metal–metal bond. A wider search can still find lower ones. A sputtered or ALD film isn't made so, and its structure may differ.", "known_errors": "At 34 sites r²SCAN's search was repeated with twice the effort and another seed. Of their 60 forms, 49 kept their energy within 0.05 eV. Seven came out lower, by up to 0.4 eV (about 30% of r²SCAN's gap), and four higher, by up to 0.75. Forms in five compositions were relaxed again in cells eight times as large, in r²SCAN at the lower cutoff and with no new search. Some bare vacancies then gave their electrons to the band, and fell by 0.4 to 1.5 eV (30% of r²SCAN's gap or more), so the small cell can hold forms that a film wouldn't. They were all three neutral ones whose filled level lay within 0.3 eV of the conduction edge, three of 13 from there to 0.7, and seven of nine at +1 within 0.6, but none of 13 deeper forms. With electrons kept at the defect, 39 levels moved by 0.05 eV (root mean square; 4% of that gap), and 81 formation energies by 0.06, but 20 others, in which more than five atoms move over 0.5 Å, by 0.18 (15%). At the same structures, 16 r²SCAN levels differed in VASP by 0.04 eV, and 40 formation energies by 0.07 (root mean squares; 3 and 5% of the gap). From each method's conduction edge, 29 levels lay on average 0.57 eV higher in r²SCAN than in the RPA with G₀W₀'s edge, and 0.40 higher in HSE06 (19 and 14% of G₀W₀'s gap). DD-PBE0's and HISS's differed from the RPA's by 2 and 5% of it (root mean squares), though their gaps are 17% wider. Where the ionised vacancy barely stays at its site, how far it settles depends on the search. ", "lab_check": "We found no measured thermodynamic level or formation energy of this defect in an amorphous film, so those and their trends with composition are unchecked. In crystalline ZnO, each method makes the vacancy deep, with no stable +1 charge, as is observed. Its filled level's depth there was 32% (1.0 eV) less than its absorption peak's energy in HSE06, which misses our bar of 0.8 eV, and 9 to 11% less in DD-PBE0 and HISS. With no bar set, 53 neutral vacancies' filled levels in amorphous InGaZnO₄ were compared with the mean optical depths of states in two sorts of transistor, which were put down to vacancies only by comparison with DFT. On average HSE06's were 17 and 31% too shallow, DD-PBE0's 36 and 13% too deep, and HISS's within 15%. HSE06's gap of amorphous InGaZnO₄ is 21% under measured ones, and DD-PBE0's and HISS's are 8 to 9% over.", "cell": {"atoms": "Ga72 O108", "side_Å": 12.95, "film's_density_g/cm³": 5.26}, "site": "cell 1, site 107 (Ga2), an O that was chosen at random, apart from its cell's others", "that_O_in_the_perfect_film": {"its_metals_(and_how_many_O_each_has)": "Ga at 1.77 Å (4 O), Ga at 1.80 Å (4 O)", "Bader_charge_e": -1.28, "electron's_potential_energy_over_the_mean_at_O_eV": 0.73, "atoms_within_3.5_Å_xyz": "O 0.00 0.00 0.00; Ga -1.02 1.14 0.88; Ga 0.58 -1.71 0.03; O 1.76 0.40 2.22; O 1.19 -2.16 -1.65; O -0.58 -1.52 2.59; Ga 2.95 -0.10 0.87; O -2.38 1.95 -0.18; O -0.74 -2.99 0.21; O 1.89 -2.06 1.41; O -1.67 1.02 2.62; O 3.16 -0.36 -0.91; O -0.56 3.04 1.33; O -1.80 -1.80 -2.21; O 0.24 -0.12 -3.38; Ga 1.14 -1.08 3.07"}, "cell's_gap_eV": {"r²SCAN": 2.5, "HSE06": 3.66, "DD-PBE0": 4.97, "HISS": 4.72, "HSE06, relaxed": 3.69}, "calculated_static_permittivity_in_the_correction": 11.1, "charges": [{"charge": "+2", "starting_structures": "30, of which 2 went to another place or bonding", "film's_change": {"furthest_move": "Ga by 1.46 Å", "move_over_0.5_Å": "7 Ga and 8 O", "bonds_broken": "8 Ga–O", "bonds_made": "12 Ga–O"}, "atoms_within_3.5_Å_xyz": "O -1.08 -0.80 1.45; Ga 0.60 -0.66 2.28; O 1.73 0.62 1.67; Ga -2.33 0.61 1.30; Ga 1.04 -2.77 -0.12; O 1.30 -2.05 -1.72; O 1.64 -2.02 1.48; O -0.78 -3.08 0.16; O -2.63 1.83 0.00; Ga 3.20 0.04 0.65; O -1.76 -1.72 -2.19; O 3.24 -0.26 -1.10; O 0.28 -0.11 -3.45; Ga -0.07 -1.82 -2.95", "formation_energy_eV": {"r²SCAN": 4.46, "HSE06": 4.82, "DD-PBE0": 5.98, "HISS": 6.0, "HSE06, relaxed": 4.86}, "of_which_the_images'_correction_in_r²SCAN_eV": 0.54}, {"charge": "+1", "starting_structures": "5, of which 1 gave electrons to the conduction band", "trapped_electrons": {"of_the_highest_filled_level": "Ga with 3 O has 53% (and gains 0.60 e)"}, "film's_change": {"furthest_move": "Ga by 1.06 Å", "move_over_0.5_Å": "1 Ga", "bonds_made": "1 Ga–O"}, "trapped_electrons'_Kohn–Sham_level_eV": {"r²SCAN": -1.6, "HSE06": -2.25, "DD-PBE0": -3.42, "HISS": -2.99, "HSE06, relaxed": -2.26}, "formation_energy_eV": {"r²SCAN": 4.47, "HSE06": 4.63, "DD-PBE0": 5.22, "HISS": 5.33, "HSE06, relaxed": 4.65}, "of_which_the_images'_correction_in_r²SCAN_eV": 0.13}, {"charge": "0", "starting_structures": "23, of which 1 gave electrons to the conduction band", "trapped_electrons": {"in_a_bond_whose_level_is_mixed_with_r²SCAN's_highest_valence_state,_or_lies_under_it": "Ga with 3 O (and gains 0.60 e), Ga with 3 O (and gains 0.65 e)", "closest_of_those_metals": "Ga–Ga at 2.63 Å, against 3.38 in the perfect film"}, "film's_change": {"furthest_move": "Ga by 1.19 Å", "move_over_0.5_Å": "1 Ga and 2 O", "bonds_broken": "4 Ga–O", "bonds_made": "4 Ga–O"}, "atoms_within_3.5_Å_xyz": "Ga -0.23 -1.09 -0.59; Ga -1.04 0.99 0.79; O 1.51 0.26 2.09; O 0.92 -1.97 -1.78; O -0.78 -2.75 0.29; O -1.70 -1.58 -1.89; Ga 2.87 -0.38 0.94; O -2.47 1.89 -0.18; O 3.02 -0.37 -0.86; O -1.65 0.92 2.59; O -0.60 2.94 1.27; O 0.21 0.02 -3.29; O -0.55 -1.72 2.91", "trapped_electrons'_Kohn–Sham_level_eV": {"HSE06": -3.46, "DD-PBE0": -4.66, "HISS": -4.27, "HSE06, relaxed": -3.48}, "formation_energy_eV": {"r²SCAN": 3.58, "HSE06": 3.41, "DD-PBE0": 3.5, "HISS": 3.78, "HSE06, relaxed": 3.41}, "a_lower_form_one_hop_away": {"hop": "the vacancy moves", "barrier_in_r²SCAN_eV": 1.54, "formation_energy_eV": {"r²SCAN": 3.35, "HSE06": 3.08, "DD-PBE0": 3.15, "HISS": 3.36, "HSE06, relaxed": 3.08}}}], "level_(+2/0)_from_the_conduction_edge_eV": {"r²SCAN": -0.44, "HSE06": -0.7, "DD-PBE0": -1.24, "HISS": -1.11, "HSE06, relaxed": -0.72}, "that_level_with_the_lower_forms_one_hop_away_eV": {"r²SCAN": -0.56, "HSE06": -0.87, "DD-PBE0": -1.41, "HISS": -1.32, "HSE06, relaxed": -0.89}, "stable_charge_at_the_conduction_edge,_before_any_hop": {"r²SCAN": "0", "HSE06": "0", "DD-PBE0": "0", "HISS": "0", "HSE06, relaxed": "0"}, "those_methods_agree_on_it": true, "levels_with_every_charge_at_the_chosen_site_eV": {"(+2/+1)": {"r²SCAN": 0.01, "HSE06": -0.19, "DD-PBE0": -0.76, "HISS": -0.67, "HSE06, relaxed": -0.21}, "(+1/0)": {"r²SCAN": -0.89, "HSE06": -1.21, "DD-PBE0": -1.71, "HISS": -1.55, "HSE06, relaxed": -1.23}}, "correlation_energy_U_there,_the_second_electron's_level_less_the_first's_eV": {"r²SCAN": -0.91, "HSE06": -1.02, "DD-PBE0": -0.95, "HISS": -0.88, "HSE06, relaxed": -1.02}, "notes": ["At charge 0, the film doesn't go back once the defect is undone, but in r²SCAN stays 0.28 eV over where it began."], "note_on_the_runs": "A run of rough relaxations has up to four, with the time of all and the steps of the longest.", "run_times": ["rough r²SCAN relaxations of a search, in our DFT code, 22 runs (179 to 180 atoms): 8 to 28 s each on one H200.", "relaxations with a learned potential, and not DFT, 2 runs (179 atoms): 7 to 9 s each on one shared H100.", "rough r²SCAN relaxations of a search, in our DFT code, 18 runs (180 atoms): 390 to 640 s each on 8 vCPUs (AMD EPYC).", "r²SCAN relaxation and single point, in our DFT code, 4 runs (179 to 180 atoms): 13 to 22 s each on one H200.", "single points in HSE06, DD-PBE0, HISS, with the search for lower states, in our DFT code, 3 runs (179 to 180 atoms): 34 to 41 s each on one H200.", "HSE06 relaxation and single point, in our DFT code, 3 runs (179 to 180 atoms): 19 to 21 s each on one H200.", "rough r²SCAN relaxations of a search, in our DFT code, 3 runs (179 atoms): 230 to 472 s each on 4 vCPUs (AMD EPYC, Intel Xeon).", "r²SCAN relaxation and single point, in our DFT code (179 atoms): 366 s on 8 vCPUs (Intel Xeon).", "single points in HSE06, DD-PBE0, HISS, with the search for lower states, in our DFT code (179 atoms): 87 s on one H100.", "HSE06 relaxation and single point, in our DFT code (179 atoms): 43 s on one H100.", "the molecule O₂ in each method, in our DFT code (2 atoms): 46 s on one H200.", "r²SCAN force constants by finite differences, in our DFT code (180 atoms): 13 s on one H200.", "single points in r²SCAN, HSE06, DD-PBE0, HISS, with the search for lower states, in our DFT code (180 atoms): 126 s on one H200.", "single points in HSE06, with the search for lower states, in our DFT code (180 atoms): 99 s on one H200."]}